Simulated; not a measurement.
{"formula": "Na4OI2", "space_group": "I4/mmm", "property": "orbital make-up of the electronic states", "method": {"name": "r²SCAN, with Löwdin's projections of the states", "program": "our DFT code", "known_error": "In our tests on 61 crystals, our DFT code and VASP agreed within 0.05 eV on a centre and 1 point on a share nine times in ten, but another choice of orbitals often changes a share by 10 to 60% of itself, and typically moves a centre by 0.1 eV, or by 0.3 for an early metal's d and 0.7 for a metal's p."}, "notes": ["Our DFT code projects the states on free atoms' orbitals, made orthogonal by Löwdin's method, and our own script averages over energy, so counts and shares are approximate.", "A shell's centre is the mean energy of the middle 80% of its filled states, over all its element's atoms, and its marks are the means around their 10% and 90% points. Its count includes its share of the bonds, so a formally empty shell has one too.", "What a shell has below the lowest energy that is counted, as in the 2s bands of N, O and F, is left out, so its count can be short.", "Energies are from the valence-band top, and states are counted down to −12 eV. A shell may have gaps between its marks, so its centre is a mean and needn't be a level. Weight in a distant band can pull a mark far out, and the centre too.", "The shares of the highest filled and the lowest empty state are means over any states that are degenerate with them. Those within 0.3 eV can differ, since a flatter band nearby can outweigh that state.", "These states are calculated without spin–orbit coupling, which would split I 5p.", "The remaining notes are on the crystal's structure and ground state.", "The gap in r²SCAN is typically 20 to 30% too narrow, by our tests."], "caution": "Some of these results are doubtful; see the notes after them.", "structure": {"cell": {"a": 4.642, "c": 15.936}, "sites": [["Na", "4c", 0, 0.5, 0], ["Na", "4e", 0, 0, 0.142], ["O", "2a", 0, 0, 0], ["I", "4e", 0, 0, 0.348]], "relaxed_in": "r²SCAN", "starting_structure": "a measured one from the Crystallography Open Database"}, "values": {"filled_shells": {"O 2p": {"electrons_per_atom": 5.4, "centre_eV": -0.2, "lower_mark_eV": -0.4, "upper_mark_eV": -0.1}, "I 5p": {"electrons_per_atom": 5.7, "centre_eV": -2.49, "lower_mark_eV": -3.2, "upper_mark_eV": -1.9}}, "shares_within_0.3_eV_of_the_valence_band_top_percent": {"O 2p": 88, "I 5p": 5, "the rest": 7}, "shares_within_0.3_eV_of_the_conduction_band_bottom_percent": {"I 5p": 3, "O 2p": 1, "the rest": 96}, "shares_of_the_highest_filled_state_percent": {"O 2p": 91, "I 5p": 5, "the rest": 4}, "shares_of_the_lowest_empty_state_percent": {"the rest": 100}}, "ground_state": {"method": "r²SCAN", "program": "our DFT code", "energy_above_hull_meV_per_atom": 0, "magnetic_order": "none"}, "notes_on_the_results": {"notes": ["The rest of the states lies in shells that aren't named, such as most elements' outer s, or in no orbital, as between the atoms. At the conduction-band bottom it is so large that the named shells are a poor description. Most metals' empty p shells aren't projected on, so their neighbours' counts and shares take in part of that weight."]}, "run_times": {"this_property": ["Our DFT code, r²SCAN single point with density of states (7 atoms, 6×6×6 k-mesh, 13×13×13 k-mesh for the density of states): 8 s on 16 vCPUs (AMD EPYC)."]}}